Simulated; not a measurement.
{"formula": "Sc2Se3", "space_group": "R-3m", "property": "band gap", "method": {"name": "HSE06, without phonons or spin–orbit coupling, but for the values that name the coupling", "program": "dft", "known_error": "In our tests on 150 semiconductors to which it gave 1 to 4 eV, HSE06 missed the measured gap by 0.3 eV on average, and was up to about 1 eV too narrow in ionic ones."}, "notes": ["HSE06's band edges were sought on its k-mesh, at points where the ground state's bands lie at or near their edges, and where its own levels pointed to a narrower gap. So a place that symmetry doesn't fix is usually taken from those bands, and is only rough.", "In our tests on 16 gaps under 4 eV, HSE06 with the coupling was 0.2 eV narrower than measured on average, and it can be 1 eV narrower in an ionic crystal.", "Coordinates of k are in the reciprocal axes of the conventional cell."], "caution": "The crystal's structure or ground state is in some doubt; see the notes after the results.", "values": {"band_gap_eV": 1.98, "gap_type": "indirect", "valence_top_at": "near k = (0.08, 0.02, 0)", "conduction_bottom_at": "zone-boundary point k = (0.5, 0, 0.5)", "least_direct_gap_eV": 2.72, "least_direct_gap_at": "near k = (0.01, 0.12, 0.14)", "band_gap_with_spin_orbit_eV": 1.92}, "measured": ["Measured on Sc2Se3 (Fddd): band gap 2.13 eV."], "structure": {"cell": {"a": 3.856, "c": 28.11}, "sites": [["Sc", "6c", 0, 0, 0.3964], ["Se", "3a", 0, 0, 0], ["Se", "6c", 0, 0, 0.2226]], "relaxed_in": "r²SCAN+rVV10", "starting_structure": "a calculated one from the Alexandria database"}, "ground_state": {"method": "r²SCAN+rVV10", "program": "dft", "energy_above_hull_meV_per_atom": 68, "band_gap_eV": 1.5, "magnetic_order": "none"}, "notes_on_the_results": {"notes": ["The gap with spin–orbit coupling is HSE06's, less the 0.06 eV that the coupling takes from the gap in r²SCAN on this structure.", "The remaining notes are on the crystal's structure and ground state.", "The crystal lies 68 meV per atom above another structure of this formula, one from the Materials Project in space group Fddd."]}, "run_times": {"this_property": ["HSE06 single point with band energies (5 atoms, 121 k-points, bands at 5 k-points): 18 s on 16 vCPUs (AMD EPYC).", "r²SCAN single point, 2 runs (5 atoms): 5 s (100 k-points) and 6 s (432 k-points) on 4 vCPUs (AMD EPYC).", "r²SCAN single point with band energies, 4 runs (5 atoms, 100 k-points): from 4 s (bands at 18 k-points) to 5 s (bands at 19 k-points) on 4 vCPUs (AMD EPYC), summing to 19 s.", "r²SCAN+SOC single point with band energies (5 atoms, 100 k-points, with a search for the band edges over many further k-points): 8 s on 16 vCPUs (AMD EPYC).", "Together these used 8.9 vCPU-minutes.", "Of these, the runs added for a study of the band edges with spin–orbit coupling (methods run: r²SCAN, r²SCAN+SOC) used 4.1 vCPU-minutes.", "A calculation may also rest on runs that weren't added for it."]}}